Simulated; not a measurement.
{"formula": "SrMoO3", "space_group": "P2_1/m", "property": "altermagnetism and spin splitting", "method": {"name": "r²SCAN+U (U = 2.7 eV on Mo)", "program": "dft", "known_error": "Its classing of a given order agreed with a second analysis for all 137 antiferromagnets in our tests, so it is as sure as the calculated order and structure."}, "notes": ["In the calculated order, spins are parallel out to 3.94 Å, and opposed in all of the Mo1–Mo2 pairs at 4.03 Å and in all of the Mo1–Mo1 pairs at 4.04 Å. An element's sites are numbered as they come in the structure. The real crystal's pattern can be another.", "The remaining notes are on the crystal's structure and ground state.", "The gap in r²SCAN+U may be too narrow, but a U on Mo or W can also open a gap in a crystal that is really a metal.", "r²SCAN+U can choose the wrong magnetic order, or give one to a crystal that really has none.", "With a U, an order of the d orbitals can distort a crystal far more than it really does."], "caution": "Some of these results are doubtful; see the notes after them.", "values": {"is_altermagnet": false, "largest_spin_moment_within_a_sphere_μB": 1.06}, "structure": {"cell": {"a": 5.624, "b": 8.088, "c": 5.645, "beta": 91.39}, "sites": [["Sr", "2e", 0.0165, 0.25, 0.5027], ["Sr", "2e", 0.5165, 0.25, 0.0057], ["Mo", "2a", 0, 0, 0], ["Mo", "2d", 0.5, 0, 0.5], ["O", "2e", 0.4799, 0.25, 0.559], ["O", "2e", 0.9999, 0.25, 0.9535], ["O", "4f", 0.2294, 0.5323, 0.7208], ["O", "4f", 0.2732, 0.0204, 0.2252]], "relaxed_in": "r²SCAN+U (U = 2.7 eV on Mo)", "starting_structure": "a calculated one from the Open Quantum Materials Database"}, "ground_state": {"method": "r²SCAN+U", "program": "dft", "energy_above_hull_meV_per_atom": 5, "magnetic_order": "antiferromagnetic"}, "notes_on_the_results": {"notes": ["It isn't an altermagnet, since a translation takes one spin's atoms to the other's, which makes the two spins' bands the same at every k-point. Of the orders that were searched, the best altermagnet lies within 1 meV per Mo of it, which is too close to rank. That compares the best order of each sort on the structure and k-points of the search's rougher runs, and so leaves out what each gains by relaxing.", "The remaining notes are on the crystal's structure and ground state.", "The crystal's relaxation began in space group Pnma with 20 atoms in the primitive cell, and didn't keep that symmetry.", "The crystal lies 5 meV per atom above another structure of this formula, one from the Materials Project in space group P-1."]}}